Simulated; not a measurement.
{"formula": "LaScO2S", "space_group": "P4mm", "property": "dielectric response", "method": {"name": "r²SCAN perturbation theory, at 0 K", "program": "dft", "known_error": "In our tests against measurements, in r²SCAN, electronic permittivities under 5, in transition metals' compounds, were typically 10% off (4 crystals), and static ones under 20 were 4% off (85, mostly measured at room temperature)."}, "notes": ["The indices and the reflectance, at normal incidence, hold well below the gap and above the vibrations, and the polarisability is by Clausius and Mossotti's relation. A single permittivity is a mean over directions, and the single index and the reflectance follow from the mean electronic permittivity. The principal indices are listed lowest first, and the birefringence is their spread.", "Tensors have x along a and y in the plane of a and b, and a Born tensor is that of the atom at its site's listed position, with a row for each direction of the field.", "The listed frequencies are harmonic, at Γ and transverse, with each degenerate set given once. Stability away from Γ wasn't calculated.", "The static permittivity is for a cell that keeps its shape, so it leaves out any part from a piezoelectric strain.", "The remaining notes are on the crystal's structure and ground state.", "The gap in r²SCAN is typically 20 to 30% too narrow, by our tests."], "caution": "Some of these results are doubtful; see the notes after them.", "structure": {"cell": {"a": 3.963, "c": 5.85}, "sites": [["La", "1a", 0, 0, 0], ["Sc", "1b", 0.5, 0.5, 0.35], ["O", "2c", 0.5, 0, 0.2405], ["S", "1b", 0.5, 0.5, 0.7776]], "relaxed_in": "r²SCAN", "starting_structure": "a calculated one from the Alexandria database"}, "values": {"static_permittivity": 13.5, "electronic_permittivity": 4.67, "ionic_permittivity": 8.86, "refractive_index": 2.16, "principal_refractive_indices": [2.142, 2.171, 2.171], "birefringence": 0.028, "reflectance_below_the_gap": 0.135, "electronic_polarisability_Å3_per_formula_unit": 12.1, "static_permittivity_tensor": [[15.0, 0, 0], [0, 15.0, 0], [0, 0, 10.6]], "electronic_permittivity_tensor": [[4.71, 0, 0], [0, 4.71, 0], [0, 0, 4.59]], "born_charges_e": [{"site": "La", "mean": 3.92, "tensor": [[4.34, 0, 0], [0, 4.34, 0], [0, 0, 3.09]]}, {"site": "Sc", "mean": 3.79, "tensor": [[3.73, 0, 0], [0, 3.73, 0], [0, 0, 3.92]]}, {"site": "O", "mean": -2.71, "tensor": [[-2.56, 0, 0], [0, -3.41, 0], [0, 0, -2.15]]}, {"site": "S", "mean": -2.3, "tensor": [[-2.09, 0, 0], [0, -2.09, 0], [0, 0, -2.7]]}], "infrared_active_frequencies_cm-1": [175, 179, 223, 328, 336, 442, 490], "permittivity_that_each_adds": [2.09, 0.4, 0.65, 0.87, 4.05, 0.47, 0.33], "other_optical_frequencies_cm-1": [290], "highest_polar_longitudinal_frequency_cm-1": 579}, "ground_state": {"method": "r²SCAN", "program": "dft", "energy_above_hull_meV_per_atom": 29, "magnetic_order": "none"}, "notes_on_the_results": {"notes": ["The k-mesh may be coarse for the vibrations. It wasn't refined further, since a small error in their forces would change the static permittivity by under 4%.", "Of the 8.86 that the ions add to the mean permittivity, 4.05 comes from the vibration at 336 cm⁻¹ (kinetic energy 74% O and 25% Sc), 2.09 from that at 175 cm⁻¹ (87% S and 11% La) and 0.87 from that at 328 cm⁻¹ (62% Sc and 35% S). The polar vibrations' mean frequency, weighted by what each adds and taken over inverse squares, is 250 cm⁻¹.", "The lowest optical vibration's kinetic energy is 87% S and 11% La, and the highest one's 97% O."]}, "run_times": {"this_property": ["r²SCAN DFPT Γ-point phonons, permittivity and Born charges with their ground state (5 atoms, 96 k-points, further k-points of its own for the field's response): 36 s on 4 vCPUs (Intel Xeon)."]}}